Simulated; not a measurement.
{"film": "TiSi2", "face": "C49-TiSi₂(021)", "precursor": "TiF4", "co_reactants": ["SiH3Cl"], "about": "A calculated cycle of thermal atomic layer deposition (ALD), in growth on one face of the film itself, so it says nothing of nucleation on another material. Its values are calculated, and use a measurement only where they say so. The precursor and the process may never have been tried, and volatility wasn't calculated. * marks an adsorbed species, (g) a gas and (s) a solid. Formulas show which atoms are joined, and no multiple bonds.", "caveat": "In rev-vdW-DF2's tests of this slab with Cl, CO and an adatom, a finer k-mesh than the energies' moved an energy of adsorption by up to 0.010 eV (0.7%), a wider cell (where the site was the same) by 0.01 eV (0.8%), and more held layers by 0.04 eV (3.3%), where the percentages are of those energies' mean size. By rev-vdW-DF2's static energies this ending would take up more Si even at the film's Si-poor limit, so a lone fragment here binds to a face that would probably be partly covered. The solid TiSi2 of a cycle's reactions is the usual form, against which this one's static energy is -0.015 eV an atom in rev-vdW-DF2. The film is taken to be this form of the crystal, though it may grow in another, or be amorphous.", "series": ["Thermal ALD on C49-TiSi₂(021) with SiH3Cl, in which the metal's precursor changes", "Thermal ALD on C49-TiSi₂(021) from TiF4, in which the co-reactant changes", "Thermal ALD from TiF4 and SiH3Cl, in which the film or its face changes"], "conditions": "TiF4 at 10 Pa for 2 s, then SiH3Cl at 100 Pa for 10 s, each followed by 5 s in vacuum.", "method": {"slab": "The slab was cut from the crystal at rev-vdW-DF2's lattice (a = 3.537, b = 13.585, c = 3.572 Å), and is 8.6 Å thick, with its lowest 56% of atoms held and Si outermost. In rev-vdW-DF2 it had the lowest surface energy, by only 0.1%, of 34 endings of 9 low-index faces that aren't polar, each in its smallest cell, at chemical potentials midway between those of the film's equilibria with its two neighbouring solids.", "dft": "Plane-wave PAW DFT in our DFT code. Each adsorbed fragment and each step was calculated alone on a slab about 11 to 14 Å wide. Learned potentials proposed poses and paths, and rev-vdW-DF2 gave the structures and the adsorbates' harmonic vibrations. r²SCAN+rVV10, optB88-vdW and RPBE are single points on those. optB88-vdW is close kin to rev-vdW-DF2, so their agreement shows little. RPBE has no dispersion, and can leave a molecule unbound on those structures, which acts as a false barrier to its landing, so its kinetics means little for bulky precursors.", "network": "The steps were listed by rule: the loss of each ligand, the scissions of small fragments, chosen transfers of H and of ligands, and the ways to volatile products. A step outside that list may be faster. A metal complex or silane that any of our cycles doses is taken only in the pose in which it lands, even where a step makes it on the face. Some have a form that is lower by 0.2 to about 2 eV, so such a step can be far too slow.", "rates": "Harmonic transition-state theory, on the adsorbates' own modes less a saddle's lowest, with those under 50 cm⁻¹ raised to that, and ideal gases with their full entropy. There's no tunnelling, and equivalent paths count once. Diffusion and a molecule's landing in its adsorbed state are assumed to have no barrier. An atom joins or leaves a solid, with no barrier, as a bare adatom. On a flat face a lone one usually lies well above the solid, so the last ligand may leave more easily at a real step or island. A metal atom can also do so with one of the face's O, as at a kink, and in a further run with one halogen. Either can give etching, which may or may not be real. Where DFT's layers of a compound film's own elements, or of Al or Zn, gather into islands, atoms also pass straight between those and the solids, which can speed etching as well as growth, though a step's values are a lone adatom's. Other atoms first have to leave theirs.", "simulation": "Our own mean-field rate equations, with 15 sites a nm² and nothing fitted to measurements, ran from the clean face for up to 100 cycles. Residues can go on building up for thousands, so even a growth that isn't marked as still changing may later fall, or stop. By-products never return, one with a metal, Si or B but no C or H leaves no faster than its vapour pressure in that functional allows (where it isn't also a reactant, and the calculated solids and 100 Pa of O2 can make it up; RPBE's is often many powers of ten above the others', and can give false etching), and the face keeps its structure. In a cycle, residues stay on top and block the face, and a solid that their chemical potentials favour is only noted. The precursor was also run by itself, on the steps that all its cycles on this face share, and once more with its metal's carbides, nitrides, oxides and phosphides free to grow and one atomic layer of the film within reach. Any carbon of its own can also become graphite, with no barrier, in a third such run, and in no other. In those three its own O, and its N except on a nitride, are crowded as its other fragments are. No other solid has a surface of its own, so the model can miss the growth of an oxide that ends a real window. The cycles ended sooner only where they repeated exactly, or were very slow to integrate. Any others are marked as still changing if their deposit varied by over 5% plus 0.005 atoms a nm² in the last 30, unless they swing. A swing's mean can depend on the time steps. The metal and each calculated compound of the film's two elements can grow, with no barrier to nucleation or to mixing, though a bare metal atom reaches a compound only through its pure solid, and one atomic layer of the earlier film can react in each cycle, or in the whole of a reactant's run by itself. Many windows rest on that depth. Si or B that nothing takes up stays adsorbed, so its dose limits itself by assumption. Bare foreign adatoms that are under 1e-20 a site name no solid, unless the face also holds islands of them, or bare carbon chains.", "crowding": "A fragment's binding weakens as in DFT's layers of it, or of one with the same two or more atoms other than H, and steeply beyond the densest, which a small cell can make too sharp for a large ligand. Any other, and NH3, is raised by the layer's spreading pressure times its van der Waals footprint, and if it's volatile by at most its binding. Any attraction in DFT's layers is left out, unless single atoms gather into islands. A gas with a calculated vapour pressure counts as volatile above 1e-4 Pa, a sharp switch that can itself start or stop the growth. Only this cycle's own layers lend their curves, so another cycle on this face may crowd the same fragment differently. A molecule that may lie on top of the layer takes almost no room, so one that evaporates slowly can pile up past a layer. A metal complex's saddle is raised as its reactants are, and any other by the mean of its two sides. There are no hydrogen bonds between unlike species, so NH3 and H2O are hindered too much. In 5678 of our rev-vdW-DF2 calculations of a fragment or a saddle in a layer of another, made after this rule was chosen, the mean rise was 0.52 eV, and 0.80 eV by this rule, whose mean error was 0.50 eV (77% of the rises' mean size). 40% of those layers were of O, CO, Cl or F, and 75% on pure metals. A full layer can jam, since a step's products need their whole size in it, which can give a false lack of growth. Growth can be very sensitive to those sizes: making one residue 7% smaller cut one cycle's a hundredfold, and giving fragments that differ only in H their own sizes, in place of one, moved some onsets by over 200 K, in several functionals alike. The model also assumes that H crowds only H, that bare metal atoms crowd only each other, that a co-reactant's own O, N, halogen, Si, B, Al or Zn species crowd only each other (but for O beside a halide or oxide precursor), and that all the rest crowd each other. In DFT's layers those groups do crowd each other. The assumption stands in for a real layer's defects and for reactions on top of it, so the groups' amounts can add up to more than a real face holds. One further run has a single group."}, "checks_against_measurements": ["This model missed our pass mark against published processes (70% of each outcome right, and temperatures within 50 K, better than guessing their median and 75% in order). So did an earlier version, whose cases guided its changes. It ran at its own doses, on flat faces, and is fitted to no case, but wasn't built blind to any. Growth counted, self-limited or not, at any temperature that the paper tried, unless one foreign solid stayed favoured. The figures are rev-vdW-DF2's. Its new cases are too few for a pass. Of 6 processes that grew the metal, it grew it in 3, but all of those are just old cases with one more dose. In 6 that grew an oxide or a nitride, it grew no metal, but nothing else either. For 7 precursors, its temperatures of decomposition were a mean 219 K from the published ones (42% of the absolute temperature; +162 K with its sign), or 120 K (23%; +40 K) if their carbon can become graphite, against 85 K for guessing their median. Many of the published ones are only upper bounds, and one is disputed. On the old cases, which are no test of the changes, it grew the metal in 19 of the 24 that did (RPBE in 4, and rev-vdW-DF2 in 2 if every adsorbate crowds every other), and wrongly in 3 of the 11 that didn't. It was off by 78 K (16%; +58 K) in 18 lowest reported temperatures of growth, against 47 K for guessing, and by 267 K (50%; +255 K) in 8 of decomposition, or 126 K (24%; +37 K) with graphite, against 86 K. Temperatures outside 50 to 650 °C count as those ends, and without graphite 9 of the 15 precursors didn't decompose below 650 °C. Most of the processes that grew the metal burn the ligands of Ru, Rh or Ir, and none confirms the model's growth from a chloride, or of a silicide or an aluminide.", "The model also missed our pass mark on published processes for Co, Cu, Ni, Pt, W and four nitrides, with no silicide or aluminide among them. They were listed beforehand, but the model was then changed after runs on closely related cycles, and a few weren't calculated. In rev-vdW-DF2 it grew the metal in 13 of 15 that did (7 if every adsorbate crowds every other, and 4 in RPBE), though two of those were only a Cu precursor's own decomposition. The count stayed at 13 until more of nitrogen's steps were added, which made it 14, but that came after these results had been seen, so the gain is no test. It grew the metal in just 2 of 12 more that had been set aside as poorer tests. It grew a conducting nitride in 2 of 10 that did, and only from 450 °C. Of 28 that gave an oxide, another nitride or nothing, it wrongly grew the conductor in 11 (4 with that crowding), and nothing in 14. With O₂ or O₃ as the only co-reactant, all 12 processes of Co, Cu, Ni and W really gave oxides, but it gave the metal in 7. It was off by a mean 122 K (23% of the absolute temperature; +89 K with its sign) in 11 lowest reported temperatures of growth, most of all on the nitrides, against 79 K for guessing their median. In 11 temperatures of decomposition, many only bounds and none on Cu or Ni, it was off by 264 K (51%; +264 K), or 135 K (26%; +84 K) with graphite, against 66 K. Those figures count as 650 °C the 2 that didn't grow below that, and the 7 that didn't decompose (1 with graphite).", "Against the tabulated enthalpies of 26 whole reactions of 12 precursors (halides, carbonyls and RuO₄), for each molecule of precursor, the mean absolute error was 1.57 eV (47% of the mean size) in rev-vdW-DF2, 1.59 (47%) in r²SCAN+rVV10, 1.94 (57%) in optB88-vdW and 1.76 (52%) in RPBE. Every one was too far uphill in every method, so the methods' spread doesn't show this error. VASP repeated three of them in all but RPBE, and was a further 0.05 to 0.36 eV uphill (2% to 13% of the error). In rev-vdW-DF2, 93 differences between them of over 0.3 eV (5.1 on average) were 15% off, and 95% had the right sign. So rev-vdW-DF2 missed our pass mark (0.5 eV and 15%). For 3 that burn two precursors' ligands, the mean absolute error was 5.53 eV (8.9% of the mean size) in rev-vdW-DF2, 4.46 (7.1%) in r²SCAN+rVV10, 5.67 (9.1%) in optB88-vdW and 4.88 (7.8%) in RPBE. So rev-vdW-DF2 missed our pass mark (the same).", "Against 15 barriers of small molecules on Ru, Rh, Ir and NiAl, derived from measurements (three are those of functionals that match molecular beams, one of them RPBE), the mean absolute error was 0.41 eV (46% of the mean size) in rev-vdW-DF2, 0.50 (55%) in r²SCAN+rVV10, 0.35 (39%) in optB88-vdW and 0.16 (18%) in RPBE. On average rev-vdW-DF2 put the 7 from the gas 0.56 eV (77%) too low, the 5 splittings on the surface 0.29 eV (31%) too low and the 3 recombinations 0.28 eV (22%) too high. In rev-vdW-DF2, 29 differences between them of over 0.2 eV (0.87 on average) were 58% off, and 86% had the right sign. So rev-vdW-DF2 missed our pass mark (0.2 eV and 25%, with differences under 50% off and 85% right in sign). RPBE met it. Trends between faces are barely tested. No measured case had a halogen, a precursor or a large ligand, or was on Mo or a silicide.", "Against 9 binding energies of H, O and small molecules on Ru, Rh and Ir, derived from measurements, the mean absolute error was 0.33 eV (29% of the mean size) in rev-vdW-DF2, 0.49 (43%) in r²SCAN+rVV10, 0.33 (29%) in optB88-vdW and 0.29 (25%) in RPBE. In rev-vdW-DF2, all of them were too strong. RPBE's error is mostly that of NH₃ and two alkanes, which it binds too weakly or not at all. In rev-vdW-DF2, 7 differences between them of over 0.2 eV (0.61 on average) were 25% off, and 100% had the right sign. So rev-vdW-DF2 missed our pass mark (0.2 eV and 25%, with differences under 50% off and 85% right in sign). Trends between faces are barely tested. No measured case had a halogen, a precursor or a large ligand, or was on Mo or a compound."], "this_network": {"fragments": 48, "steps": {"with a saddle": 61, "with no saddle on their lowest proposed path": 2, "with an estimated top": 3, "dropped, since a fragment of theirs falls apart by itself": 2}, "layers": 9}, "how_steps_are_given": "Each functional's list is the reaction energy and the barrier (electronic, in eV), and log10 of the rate constant per second at 200, 300 and 400 °C. All are for the bare face, and count from reactants that lie apart, so crowding changes them. A rate is the constant times each reactant's coverage, and a landing's is for one site at its dose's pressure. The bonds and the prefactor are rev-vdW-DF2's, and the prefactor goes with the electronic barrier at 300 °C. The lists of fastest steps rank only scissions, chosen transfers and desorption, and not additions or most other reverse steps, which may be faster.", "cycle": {"simulation": "rev-vdW-DF2's at 275 °C", "outcome": "self-limited growth", "its last cycle's balance for each Ti atom, to two figures, without traces but with side reactions, which an endless supply of gas can make huge": "TiF4(g) + 6.3 SiH3Cl(g) → TiSi2(s) + 0.86 SiF4(g) + 3.1 SiCl2(g) + 0.29 SiF2(g) + 9.4 H2(g)", "route": "One closed route along that cycle's net flows, for one unit of TiSi2. Others run beside it, so its net reaction needn't be the balance.", "net": {"reaction": "TiF4(g) + 6 SiH3Cl(g) → TiSi2(s) + SiF4(g) + 3 SiCl2(g) + 9 H2(g)", "electronic energy, and free energy at 200, 300 and 400 °C with each gas at 1 bar, in eV": {"rev-vdW-DF2": [2.41, -1.09, -1.74, -2.39], "r²SCAN+rVV10": [3.37, -0.13, -0.78, -1.43], "optB88-vdW": [2.9, -0.6, -1.25, -1.91], "RPBE": [3.34, -0.17, -0.81, -1.47]}, "agreement": "The functionals agree on the sign at 300 °C, where they differ by up to 0.96 eV, or 84% of its mean size.", "by_other_methods": {"about": "Enthalpy at 298 K, partly from measurement. The gases and the solid's free atoms are in each method, in Gaussians, with rev-vdW-DF2's vibrations. The atoms condense by their elements' measured enthalpies of sublimation (CRC Handbook, 2000), and a compound forms from its elements in rev-vdW-DF2. It has no spin–orbit coupling, whose lowering of a heavy atom would put deposition further downhill. No rate or simulation uses it. Against the tabulated enthalpies of 12 reductions of gaseous halides and oxides by H₂, the mean absolute error was 0.46 eV (20% of the mean size) in ωB97M-V, 0.55 (23%) in ωB97M(2) and 0.35 (15%) in CCSD(T). So ωB97M-V missed our pass mark (0.5 eV and 15%). On the 26 reactions by which the slabs' methods were checked, the mean absolute error was 0.72 eV (21% of the mean size) in ωB97M-V, 0.85 (25%) in ωB97M(2) and 0.32 (9.4%) in CCSD(T). On the 3 that burn ligands, the mean absolute error was 1.68 eV (2.7% of the mean size) in ωB97M-V, 1.68 (2.7%) in ωB97M(2) and 0.32 (2.1%) in CCSD(T) (on the 1 that gave a value). No scored case had Rh or Ir.", "enthalpy_at_25_°C_eV": {"CCSD(T)": 1.72, "ωB97M-V": 1.64, "ωB97M(2)": 2.09}}}, "doses": [{"dose": "TiF4", "sum": "TiF4(g) + 3 Si* → TiSi2(s) + SiF4(g)", "steps": [{"step": "TiF4(g) → TiF4*", "rev-vdW-DF2": [-0.27, 0.0, 3.9, 3.8, 3.7], "r²SCAN+rVV10": [-0.36, 0.0, 3.9, 3.8, 3.8], "optB88-vdW": [-0.37, 0.0, 3.9, 3.8, 3.8], "RPBE": [0.17, 0.17, -0.6, 0.0, 0.4]}, {"step": "TiF4* → TiF3* + F*", "rev-vdW-DF2": [-0.93, 0.18, 10.1, 10.4, 10.6], "r²SCAN+rVV10": [-1.22, 0.2, 9.9, 10.2, 10.5], "optB88-vdW": [-0.92, 0.14, 10.6, 10.8, 11.0], "RPBE": [-0.11, 0.5, 6.7, 7.6, 8.3], "bonds_at_the_saddle": "Ti–F 3.38 Å", "log10_prefactor": 12.0}, {"step": "TiF3* → TiF2* + F*", "rev-vdW-DF2": [0.23, 0.73, 5.2, 6.6, 7.5], "r²SCAN+rVV10": [0.26, 0.77, 4.7, 6.2, 7.2], "optB88-vdW": [0.27, 0.73, 5.2, 6.6, 7.5], "RPBE": [0.12, 0.6, 6.6, 7.7, 8.5], "bonds_at_the_saddle": "Ti–F 3.04 Å", "log10_prefactor": 13.0}, {"step": "TiF2* → TiF* + F*", "rev-vdW-DF2": [-0.01, 0.59, 7.2, 8.3, 9.1], "r²SCAN+rVV10": [-0.05, 0.6, 7.1, 8.2, 8.9], "optB88-vdW": [0.07, 0.65, 6.6, 7.8, 8.6], "RPBE": [-0.1, 0.39, 9.3, 10.0, 10.5], "bonds_at_the_saddle": "Ti–F 1.95 Å", "log10_prefactor": 13.5}, {"step": "TiF* → Ti* + F*", "rev-vdW-DF2": [0.89, 1.04, 1.2, 3.1, 4.5], "r²SCAN+rVV10": [0.84, 1.05, 1.1, 3.0, 4.4], "optB88-vdW": [0.91, 1.05, 1.1, 3.1, 4.4], "RPBE": [1.05, 1.05, 1.2, 3.1, 4.5], "bonds_at_the_saddle": "Ti–F 2.92 Å", "log10_prefactor": 12.3}, {"step": "Si* + F* → SiF*", "rev-vdW-DF2": [-0.23, 0.93, 2.8, 4.5, 5.7], "r²SCAN+rVV10": [-0.2, 1.13, 0.6, 2.7, 4.2], "optB88-vdW": [-0.15, 0.82, 3.9, 5.4, 6.5], "RPBE": [-0.35, 1.02, 1.9, 3.7, 5.1], "bonds_at_the_saddle": "F–Si 2.17 Å", "log10_prefactor": 12.7}, {"step": "SiF* + F* → SiF2*", "rev-vdW-DF2": [0.11, 0.88, 3.6, 5.2, 6.4], "r²SCAN+rVV10": [0.09, 1.04, 1.9, 3.8, 5.2], "optB88-vdW": [0.02, 0.87, 3.7, 5.3, 6.4], "RPBE": [-0.01, 0.83, 4.1, 5.6, 6.7], "bonds_at_the_saddle": "F–Si 1.85 Å", "log10_prefactor": 12.9}, {"step": "SiF2* + F* → SiF3*", "rev-vdW-DF2": [-0.12, 0.6, 6.4, 7.6, 8.3], "r²SCAN+rVV10": [-0.1, 0.79, 4.4, 5.9, 6.9], "optB88-vdW": [-0.2, 0.59, 6.5, 7.6, 8.4], "RPBE": [-0.2, 0.6, 6.4, 7.5, 8.3], "bonds_at_the_saddle": "Si–F 2.07 Å", "log10_prefactor": 12.8}, {"step": "SiF3* + F* → SiF4*", "note": "Its top is the highest of several saddles.", "rev-vdW-DF2": [0.45, 0.89, 2.6, 4.3, 5.4], "r²SCAN+rVV10": [0.52, 1.0, 1.5, 3.3, 4.6], "optB88-vdW": [0.43, 0.86, 2.9, 4.5, 5.6], "RPBE": [0.07, 0.89, 2.6, 4.3, 5.4], "bonds_at_the_saddle": "F–Si 1.73 Å", "log10_prefactor": 12.1}, {"step": "SiF4* → SiF4(g)", "rev-vdW-DF2": [0.19, 0.19, 13.0, 13.1, 13.1], "r²SCAN+rVV10": [0.22, 0.22, 12.9, 13.1, 13.1], "optB88-vdW": [0.26, 0.26, 12.5, 12.8, 13.0], "RPBE": [-0.06, 0.0, 13.0, 13.1, 13.1], "log10_prefactor": 14.8}, {"step": "Ti* → Ti(s)", "reaction_energy_eV": {"rev-vdW-DF2": 0.47, "r²SCAN+rVV10": 0.6, "optB88-vdW": 0.43, "RPBE": 0.49}}, {"step": "1/2 Ti(s) + Si* → 1/2 TiSi2(s)", "times": "2", "reaction_energy_eV": {"rev-vdW-DF2": -0.81, "r²SCAN+rVV10": -0.82, "optB88-vdW": -0.71, "RPBE": -0.78}}]}, {"dose": "SiH3Cl", "sum": "6 SiH3Cl(g) → 3 SiCl2(g) + 9 H2(g) + 3 Si*", "steps": [{"step": "SiH3Cl(g) → SiH3Cl*", "times": "6", "rev-vdW-DF2": [-0.41, 0.0, 5.0, 5.0, 4.9], "r²SCAN+rVV10": [-0.4, 0.0, 5.0, 5.0, 4.9], "optB88-vdW": [-0.39, 0.0, 5.0, 5.0, 4.9], "RPBE": [0.22, 0.22, -0.8, -0.2, 0.3]}, {"step": "SiH3Cl* → SiH2Cl* + H*", "times": "6", "rev-vdW-DF2": [-0.99, 0.14, 11.4, 11.5, 11.6], "r²SCAN+rVV10": [-1.17, 0.14, 11.3, 11.5, 11.6], "optB88-vdW": [-0.94, 0.19, 10.8, 11.1, 11.3], "RPBE": [-0.86, 0.23, 10.4, 10.7, 11.0], "bonds_at_the_saddle": "Si–H 1.75 Å", "log10_prefactor": 12.7}, {"step": "SiH2Cl* → SiHCl* + H*", "times": "6", "rev-vdW-DF2": [-0.15, 0.53, 8.1, 9.0, 9.6], "r²SCAN+rVV10": [-0.27, 0.63, 7.1, 8.2, 8.9], "optB88-vdW": [-0.11, 0.55, 7.9, 8.8, 9.5], "RPBE": [-0.19, 0.59, 7.5, 8.5, 9.2], "bonds_at_the_saddle": "Si–H 2.23 Å", "log10_prefactor": 13.7}, {"step": "SiHCl* → SiCl* + H*", "times": "6", "rev-vdW-DF2": [-0.48, 0.24, 11.1, 11.5, 11.7], "r²SCAN+rVV10": [-0.5, 0.36, 9.9, 10.5, 10.9], "optB88-vdW": [-0.36, 0.36, 9.8, 10.4, 10.8], "RPBE": [-0.42, 0.31, 10.4, 10.9, 11.2], "bonds_at_the_saddle": "Si–H 2.17 Å", "log10_prefactor": 13.6}, {"step": "SiCl* → Cl* + Si*", "times": "3", "rev-vdW-DF2": [-0.18, 0.71, 5.0, 6.3, 7.2], "r²SCAN+rVV10": [-0.22, 0.82, 3.9, 5.4, 6.4], "optB88-vdW": [-0.23, 0.74, 4.7, 6.0, 7.0], "RPBE": [0.05, 0.78, 4.3, 5.7, 6.7], "bonds_at_the_saddle": "Si–Cl 2.57 Å", "log10_prefactor": 12.6}, {"step": "SiCl* + Cl* → SiCl2*", "times": "3", "rev-vdW-DF2": [0.72, 1.12, 0.7, 2.8, 4.3], "r²SCAN+rVV10": [0.73, 1.32, -1.5, 1.0, 2.7], "optB88-vdW": [0.6, 1.06, 1.4, 3.3, 4.7], "RPBE": [0.56, 1.22, -0.4, 1.9, 3.5], "bonds_at_the_saddle": "Si–Cl 2.38 Å", "log10_prefactor": 12.6}, {"step": "SiCl2* → SiCl2(g)", "times": "3", "rev-vdW-DF2": [2.13, 2.13, -4.8, -1.1, 1.5], "r²SCAN+rVV10": [2.53, 2.53, -9.1, -4.6, -1.5], "optB88-vdW": [2.08, 2.08, -4.3, -0.7, 1.9], "RPBE": [1.49, 1.49, 2.0, 4.5, 6.3], "log10_prefactor": 17.6}, {"step": "2 H* → H2*", "times": "9", "note": "Its top is the highest of several saddles.", "rev-vdW-DF2": [0.77, 0.95, 3.6, 5.5, 6.8], "r²SCAN+rVV10": [0.99, 1.16, 1.5, 3.7, 5.3], "optB88-vdW": [0.72, 0.92, 4.0, 5.9, 7.1], "RPBE": [0.57, 0.84, 4.9, 6.5, 7.7], "bonds_at_the_saddle": "H–H 0.77 Å", "log10_prefactor": 13.9}, {"step": "H2* → H2(g)", "times": "9", "rev-vdW-DF2": [0.05, 0.05, 11.1, 11.0, 11.0], "r²SCAN+rVV10": [0.04, 0.04, 11.2, 11.1, 11.0], "optB88-vdW": [0.06, 0.06, 11.0, 10.9, 10.9], "RPBE": [-0.01, 0.0, 11.7, 11.5, 11.4], "log10_prefactor": 11.5}]}]}, "competing_reactions": {"fastest_steps_of_each_reactant_and_ligand": {"TiF4*": [{"step": "TiF4* → TiF4(g)", "rev-vdW-DF2": [0.27, 0.27, 12.7, 13.0, 13.1], "r²SCAN+rVV10": [0.36, 0.36, 11.7, 12.2, 12.5], "optB88-vdW": [0.37, 0.37, 11.6, 12.1, 12.4], "RPBE": [-0.17, 0.0, 13.0, 13.1, 13.1], "log10_prefactor": 15.4}, {"step": "TiF4* → TiF3* + F*", "values": "as above"}, {"step": "TiF4* + Si* → TiF3* + SiF*", "note": "Its top is the highest of several saddles.", "rev-vdW-DF2": [-1.16, 0.27, 8.9, 9.4, 9.7], "r²SCAN+rVV10": [-1.41, 0.2, 9.7, 10.0, 10.3], "optB88-vdW": [-1.07, 0.27, 9.0, 9.4, 9.8], "RPBE": [-0.46, 0.75, 3.8, 5.2, 6.1], "bonds_at_the_saddle": "Ti–F 1.91 Å, F–Si 2.05 Å", "log10_prefactor": 11.8}], "SiH3Cl*": [{"step": "SiH3Cl* → SiH3Cl(g)", "rev-vdW-DF2": [0.41, 0.41, 12.1, 12.7, 13.1], "r²SCAN+rVV10": [0.4, 0.4, 12.1, 12.7, 13.1], "optB88-vdW": [0.39, 0.39, 12.3, 12.8, 13.1], "RPBE": [-0.22, 0.0, 13.0, 13.1, 13.1], "log10_prefactor": 16.2}, {"step": "SiH3Cl* → SiH3* + Cl*", "note": "In DFT further bonds parted beyond its top.", "rev-vdW-DF2": [-1.29, 0.07, 11.9, 11.9, 11.9], "r²SCAN+rVV10": [-1.44, 0.1, 11.5, 11.6, 11.7], "optB88-vdW": [-1.24, 0.14, 11.1, 11.2, 11.3], "RPBE": [-1.02, 0.17, 10.7, 10.9, 11.1], "bonds_at_the_saddle": "Si–Cl 2.23 Å", "log10_prefactor": 12.5}, {"step": "SiH3Cl* → SiH2Cl* + H*", "values": "as above"}]}, "the_precursor_alone": {"about": "One dose and purge of the precursor on the clean face at 400 °C, in rev-vdW-DF2's simulation.", "gases_given_off_less_taken_up_per_nm2": {"SiF2(g)": 2.5, "TiF4(g)": -2.1, "TiF3(g)": 0.4, "SiF4(g)": 0.047}, "left_on_each_nm2": {"Si*": 3.5, "TiF*": 2.2}, "one_of_its_routes": "5/4 TiSi2(s) + TiF4(g) → 1/4 Ti5Si4(s) + TiF* + 3/2 SiF2(g)", "steps": [{"step": "TiF4(g) → TiF4*", "values": "as above"}, {"step": "TiF4* → TiF3* + F*", "values": "as above"}, {"step": "TiF3* → TiF2* + F*", "values": "as above"}, {"step": "TiF2* → TiF* + F*", "values": "as above"}, {"step": "5/6 TiSi2(s) → 1/6 Ti5Si4(s) + Si*", "times": "3/2", "reaction_energy_eV": {"rev-vdW-DF2": 0.17, "r²SCAN+rVV10": 0.1, "optB88-vdW": 0.05, "RPBE": 0.15}}, {"step": "Si* + F* → SiF*", "times": "3/2", "values": "as above"}, {"step": "SiF* + F* → SiF2*", "times": "3/2", "values": "as above"}, {"step": "SiF2* → SiF2(g)", "times": "3/2", "rev-vdW-DF2": [1.91, 1.91, -2.5, 0.8, 3.1], "r²SCAN+rVV10": [2.39, 2.39, -7.7, -3.4, -0.5], "optB88-vdW": [1.86, 1.86, -2.0, 1.3, 3.5], "RPBE": [1.52, 1.52, 1.7, 4.3, 6.1], "log10_prefactor": 17.6}]}, "by_thermodynamics": {"about": "Each reactant's most favourable overall reaction by itself or with the film, whatever its rate, among the calculated solids and this network's gases, by rev-vdW-DF2's free energy at 300 °C.", "TiF4": {"reaction": "2 TiSi2(s) + TiF4(g) → 3 TiSi(s) + SiF4(g)", "electronic energy, and free energy at 200, 300 and 400 °C with each gas at 1 bar, in eV": {"rev-vdW-DF2": [-0.56, -0.35, -0.31, -0.28], "r²SCAN+rVV10": [-1.02, -0.81, -0.77, -0.74], "optB88-vdW": [-0.76, -0.55, -0.51, -0.48], "RPBE": [-0.28, -0.07, -0.03, 0.01]}, "agreement": "The functionals agree on the sign at 300 °C, where they differ by up to 0.74 eV, or 183% of its mean size."}, "SiH3Cl": {"reaction": "1/4 TiSi2(s) + SiH3Cl(g) → 3/2 Si(s) + 1/4 TiCl4(g) + 3/2 H2(g)", "electronic energy, and free energy at 200, 300 and 400 °C with each gas at 1 bar, in eV": {"rev-vdW-DF2": [-0.28, -0.62, -0.68, -0.75], "r²SCAN+rVV10": [-0.23, -0.58, -0.64, -0.7], "optB88-vdW": [-0.35, -0.69, -0.76, -0.82], "RPBE": [-0.1, -0.44, -0.5, -0.57]}, "agreement": "The functionals agree on the sign at 300 °C, where they differ by up to 0.26 eV, or 40% of its mean size."}}, "decomposition_in_the_gas": {"method": "Single points in Gaussian bases in our DFT code, on PBE0-D3(BJ) structures, for the single steps that a search with the learned potential OrbMol-v2 found likeliest. Saddles have transition-state theory's rates, and bonds that break without one a ceiling, from rejoining at every collision. The rates are for 10 Pa of the vapour in 100 Pa of N2, and are forward ones alone, so less is lost where the products rejoin. Surfaces, chains and routes of several steps aren't counted, and can be far faster. Against 5 measured rates of silanes' and aluminium alkyls' eliminations at high pressure, the rates were off by a mean factor of 18.1 in ωB97M-V, 19.8 in PBE0-D3(BJ) and 86.0 in r²SCAN-D4. As free-energy barriers, in ωB97M-V, 8 differences between them of over 0.2 eV (0.68 on average) were 29% off, and 100% had the right sign. So ωB97M-V missed our pass mark (tenfold, with differences under 50% off and 85% right in sign). No transition metal's rate was checked, nor the slowing at low pressure. These rates aren't in the simulation.", "TiF4": {"fastest_at_400_°C": "TiF4 → TiF3 + F", "log10 of a ceiling on the calculated channels' forward rate per second at 200, 300 and 400 °C": {"ωB97M-V": [-42.3, -32.2, -25.2], "PBE0-D3(BJ)": [-42.5, -32.3, -25.3], "r²SCAN-D4": [-46.8, -35.9, -28.3], "ωB97M(2)": [-43.5, -33.2, -26.0], "CCSD(T)": [-43.4, -33.1, -26.0]}}, "SiH3Cl": {"fastest_at_400_°C": "SiH3Cl → SiHCl + H2", "log10 of the calculated channels' forward rate per second at 200, 300 and 400 °C": {"ωB97M-V": [-16.1, -11.2, -7.7], "PBE0-D3(BJ)": [-14.9, -10.2, -6.9], "r²SCAN-D4": [-14.4, -9.8, -6.6], "ωB97M(2)": [-17.2, -12.1, -8.5], "CCSD(T)": [-16.5, -11.5, -8.0]}}}}, "simulated_growth": {"about": "Simulated every 25 °C. Growth is the metal's atoms a nm² in the last cycle, and counts from 0.15. It's unlimited, as in chemical vapour deposition, if it's over 30 or if a dose of the precursor by itself still deposits over a quarter as much after 200 to 1,900 s of it, on the shared steps, which lack any traps or routes that this cycle's add. That deposit may then still be changing, by tenfold or more. What one reactant deposits otherwise is named at about that share, and etching is a net loss of the metal. Such rates assume an endless supply of gas. Self-limited growth needn't be saturated, since the cycle may clear the residues that stop a reactant by itself. A window is where growth is self-limited, the metal's share of the deposit is within 9 at.% of the film's, the precursor doesn't go on depositing with its residues, and no foreign solid is named. One is named only if it's favoured at the end of every dose (in unlimited growth, of the precursor's), among the elements and the incomplete set of compounds, nearly all binary, that were calculated. The face also has to hold over one atom a nm² of each of its foreign elements, even if only in whole ligands, so a solid may be favoured within a window too. Of several, the one that gains most for each of its atoms is named, though another may be more stable. All four functionals put every checked deposition from a halide, a carbonyl or RuO4 too far uphill, by about half of its enthalpy's mean size, so a lack of growth, or etching, may be false even where they agree.", "doubt": "TiF3 leaves as fast as its vapour pressure in the model allows at 375 to 450 °C in r²SCAN+rVV10; 325 to 350 °C in optB88-vdW. That rate is an upper bound, and the pressure can be several powers of ten off, so any etching, onset or end of growth there is unsure. In rev-vdW-DF2 at 350 to 400 °C a dose converts or removes nearly all of the main solid in the one layer within reach, so with a deeper reach it might go on. Near or below the simulated amounts of SiCl*, DFT's layers rebuild the face or react, so their saturation is unsure, and a real face may go on reacting.", "rev-vdW-DF2": {"outcomes": {"50 °C": "no growth of TiSi2, with solid TiCl3 favoured", "75 to 100 °C": "no growth of TiSi2", "350 to 525 °C": "self-limited growth; a dose converts or removes nearly all of the main solid within reach, so the amounts may depend on that assumed depth", "550 to 650 °C": "etching; a dose converts or removes nearly all of the main solid within reach, so the amounts may depend on that assumed depth"}, "°C": [100, 150, 200, 250, 300, 350, 400], "Ti in a cycle": [0.021, 0.69, 3.0, 3.7, 4.9, 4.4, 3.4], "Si in a cycle": [0.042, 1.4, 6.0, 7.4, 9.8, 8.7, 6.8], "Ti from the precursor alone": [0, 0.029, 0, 0, 0, -0.015, "etches all within reach"], "still_changing_in_the_last_cycle": "100 °C", "at_100_°C_where_the_cycles_give_no_growth": {"left_on_each_nm2": {"Si*": 12, "TiF3*": 1.8, "TiF*": 1.8, "SiCl*": 1.1}}}, "r²SCAN+rVV10": {"outcomes": {"50 to 150 °C": "no growth of TiSi2, with solid TiCl3 favoured", "175 to 200 °C": "self-limited growth, with solid TiCl3 favoured", "225 °C": "self-limited growth, off the film's composition, with solid TiCl3 favoured", "250 °C": "self-limited growth, with solid TiCl3 favoured; a dose converts or removes nearly all of the main solid within reach, so the amounts may depend on that assumed depth", "275 to 525 °C": "self-limited growth; a dose converts or removes nearly all of the main solid within reach, so the amounts may depend on that assumed depth", "550 to 650 °C": "etching; a dose converts or removes nearly all of the main solid within reach, so the amounts may depend on that assumed depth"}, "°C": [100, 150, 200, 250, 300, 350, 400], "Ti in a cycle": [0.0071, 0.12, 0.41, 1.9, 5.1, 7.0, 6.8], "Si in a cycle": [0.014, 0.25, 0.63, 3.5, 10, 14, 14], "Ti from the precursor alone": [0, 0, 0.01, -0.015, 0.005, 0, "etches all within reach"], "earlier_cycles_that_did_grow_where_the_last_doesn't,_if_ten_or_more": {"150 °C": 16}, "at_150_°C_where_the_cycles_give_no_growth": {"left_on_each_nm2": {"Cl*": 6.5, "TiF3*": 3.0, "F*": 1.3, "SiCl*": 0.93}}}, "optB88-vdW": {"outcomes": {"50 to 75 °C": "no growth of TiSi2, with solid TiCl3 favoured", "100 °C": "no growth of TiSi2", "125 °C": "self-limited growth, with solid TiCl3 favoured", "150 °C": "self-limited growth, off the film's composition, with solid TiCl3 favoured", "175 °C": "self-limited growth, with solid TiCl3 favoured", "200 to 475 °C": "self-limited growth; a dose converts or removes nearly all of the main solid within reach, so the amounts may depend on that assumed depth", "500 to 650 °C": "etching; a dose converts or removes nearly all of the main solid within reach, so the amounts may depend on that assumed depth"}, "°C": [100, 150, 200, 250, 300, 350, 400], "Ti in a cycle": [0.017, 0.67, 4.0, 7.0, 5.2, 3.6, 2.8], "Si in a cycle": [0.034, 0.78, 8.0, 14, 10, 7.1, 5.6], "Ti from the precursor alone": [0, 0, 0, 0, 0, -0.026, "etches all within reach"], "still_changing_in_the_last_cycle": "100 °C", "at_100_°C_where_the_cycles_give_no_growth": {"left_on_each_nm2": {"Si*": 12, "TiF3*": 1.9, "SiCl*": 1.3, "TiF*": 0.83}}}, "RPBE": {"outcomes": {"50 to 650 °C": "no growth of TiSi2"}, "°C": [100, 150, 200, 250, 300, 350, 400], "Ti in a cycle": [0, 0, 0, 0, 0, 0, 0], "Si in a cycle": [0, 0, 0, 0, 0, 0, 0.012], "Ti from the precursor alone": [0, 0, 0, 0, 0, 0, 0], "still_changing_in_the_last_cycle": "450 and 625 °C", "at_400_°C_where_the_cycles_give_no_growth": {"left_on_each_nm2": {"Si*": 3.8}}}, "rev-vdW-DF2, if every adsorbate crowds every other": {"50 to 225 °C": "no growth of TiSi2", "400 to 500 °C": "self-limited growth; a dose converts or removes nearly all of the main solid within reach, so the amounts may depend on that assumed depth", "525 to 650 °C": "no growth of TiSi2"}, "rev-vdW-DF2, if a metal atom can join or leave the film with one halogen, as at a kink": {"50 °C": "no growth of TiSi2, with solid TiCl3 favoured", "75 to 100 °C": "no growth of TiSi2", "350 to 525 °C": "self-limited growth; a dose converts or removes nearly all of the main solid within reach, so the amounts may depend on that assumed depth", "550 to 650 °C": "etching; a dose converts or removes nearly all of the main solid within reach, so the amounts may depend on that assumed depth"}}, "one_simulated_cycle": {"about": "Cycle 4 of rev-vdW-DF2's simulation at 275 °C, on each nm². Only the largest amounts are given.", "doses": [{"dose": "TiF4", "gases_given_off_less_taken_up": {"TiF4(g)": -4.6, "SiF4(g)": 3.9, "SiF2(g)": 1.2}, "left_after_its_purge": {"Si*": 3.8, "TiF*": 0.13, "F*": 0.061}, "change_in_solids": {"TiSi(s)": 2.9, "TiSi2(s)": 1.4, "Ti5Si4(s)": 0.027}}, {"dose": "SiH3Cl", "gases_given_off_less_taken_up": {"H2(g)": 43, "SiH3Cl(g)": -29, "SiCl2(g)": 14, "SiF2(g)": 0.092, "TiCl4(g)": 0.03}, "left_after_its_purge": {"Si*": 15}, "change_in_solids": {"TiSi2(s)": 3.2, "TiSi(s)": -2.9, "Ti5Si4(s)": -0.027}}]}, "simulated_window_up_to_400_°C": {"rev-vdW-DF2": "125 to 400 °C", "r²SCAN+rVV10": "275 to 400 °C", "optB88-vdW": "200 to 400 °C", "RPBE": "none", "agreement": "The functionals disagree on whether there is one.", "rev-vdW-DF2, if every adsorbate crowds every other": "250 to 400 °C", "rev-vdW-DF2, if a metal atom can join or leave the film with one halogen, as at a kink": "125 to 400 °C", "caveat": "Within rev-vdW-DF2's window, a long dose of the precursor by itself favours solid TiF3. It might go on decomposing on that solid, which the model can't show, so a real window may end far lower.", "self-limited growth, without the window's other conditions": {"rev-vdW-DF2": "125 to 400 °C", "r²SCAN+rVV10": "175 to 400 °C", "optB88-vdW": "125 to 400 °C", "RPBE": "none"}}}